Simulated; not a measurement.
{"formula": "Ti8AlSb2", "space_group": "C2/m", "property": "altermagnetism and spin splitting", "method": {"name": "r²SCAN", "program": "dft", "known_error": "Its classing of a given order agreed with a second analysis for all 137 antiferromagnets in our tests, so it is as sure as the calculated order and structure."}, "notes": ["The values leave out spin–orbit coupling.", "The remaining notes are on the crystal's structure and ground state.", "r²SCAN can give a metal moments that are too large, or that the real one lacks, and can choose the wrong order."], "caution": "The crystal's structure or ground state is in some doubt; see the notes after the results.", "values": {"is_altermagnet": false, "largest_spin_moment_within_a_sphere_μB": 0.84}, "structure": {"cell": {"a": 15.623, "b": 3.877, "c": 7.027, "beta": 110.88}, "sites": [["Ti", "4i", 0.0785, 0, 0.4465], ["Ti", "4i", 0.1738, 0, 0.9237], ["Ti", "4i", 0.359, 0, 0.7928], ["Ti", "4i", 0.4588, 0, 0.241], ["Al", "2a", 0, 0, 0], ["Sb", "4i", 0.2929, 0, 0.3363]], "relaxed_in": "r²SCAN", "starting_structure": "a calculated one from the Alexandria database"}, "ground_state": {"method": "r²SCAN", "program": "dft", "energy_above_hull_meV_per_atom": 71, "magnetic_order": "antiferromagnetic"}, "notes_on_the_results": {"notes": ["In the calculated order, spins are opposed in all of the Ti3–Ti4 pairs at 2.94 Å and in all at 2.98 Å. An element's sites are numbered as they come in the structure. The real crystal's pattern can be another.", "It isn't an altermagnet, since a translation takes one spin's atoms to the other's, which makes the two spins' bands the same at every k-point. None of the orders that were searched is one.", "The remaining notes are on the crystal's structure and ground state.", "In its magnetic order, a distortion strains the crystal by up to 0.3% and shifts atoms by up to 0.01 Å, which is averaged out in the structure that is given."]}}